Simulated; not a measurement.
{"material": "amorphous SiO₂/largely crystalline HfO₂ with an oxide layer of 75% Rb and 25% Nb", "family": "dipole layers between amorphous silica and largely crystalline hafnia", "design": {"dopant": "Nb", "codopant": "Rb", "share": 75}, "added_cations_1e14_per_cm2": {"Nb": 1.81, "Rb": 5.44}, "method": "Learned potentials made this structure. NEP89 quenched the two films, and PET-MAD relaxed them, and then, with every mass set to 25 u, melted the middle of the stack at 5000 K, held it at 3200 K for 4.5 ps, cooled it to 1400 K in 9 ps and then to 100 K, and relaxed it. r²SCAN at 500 eV (PAW, Γ point, dipole correction) then relaxed it for up to 12 steps, towards 0.12 eV/Å. Atoms tagged 0 stayed where the potentials put them, and those tagged 2 moved as one body. The undoped stacks' and crystalline oxides' values were calculated beforehand in the DFT code, with the same PAW files. A threshold shift is the vacuum step of a blank, which is the same stack with a layer of HfO₂, less this stack's.", "check_against_measurements": "This method missed its check: for six elements, differences between mean shifts were 0.32 V off, where 0.25 was allowed and predicting no change gives 0.44. That supports a large change's direction, and not its size. The other quantities are unchecked. No measured shift was compared for Nb. No measured shift was compared for Rb.", "limits": "There is no silicon channel, gate metal or fixed charge, and the layer was put at the interface by hand. The potentials have no explicit long-range electrostatics. PET-MAD's energies favour large dipoles more than r²SCAN's do, so it probably exaggerates differences between layers. The slab's free faces can set its gap. The melt's height is fixed by an assumed volume for each oxide, which the added thickness mostly repeats.", "note": "This is one small glass. Its step scatters from glass to glass by 0.6 to 1.2 V, depending on the layer, so only the mean of many is a prediction. A state's shares are as the DFT code divides it among the atoms, and another division would give other shares.", "zero_of_the_shifts": "The blank only adds HfO₂ to HfO₂, which should shift nothing, yet its vacuum step lies 0.26 ± 0.05 V from that of the stack with no layer, for an unknown cause. So the zero of these shifts is unsure by about that much, and those from the blank were mostly more negative than the measured ones.", "threshold_shift_of_all_cells_V": {"mean": -1.664, "standard_error": 0.115, "cells": 126, "mean_from_the_stack_with_no_layer": -1.396}, "r2SCAN": {"vacuum_step_hafnia_less_silica_eV": -1.674, "slab_gap_eV": 2.574, "highest_filled_state_shares": {"O": 0.92, "Si": 0.06, "Hf": 0.0, "Nb": 0.0, "Rb": 0.02}, "lowest_empty_state_shares": {"O": 0.33, "Si": 0.0, "Hf": 0.07, "Nb": 0.6, "Rb": 0.01}, "threshold_shift_V": -0.028, "largest_force_left_eV_per_angstrom": 0.056, "dopants": {"Nb": {"effective_coordination_number": 5.19, "oxygen_bond_angstrom": 1.952, "share_of_its_oxygens_on_Si": 0.0, "share_of_its_oxygens_on_Hf": 0.91}, "Rb": {"effective_coordination_number": 5.39, "oxygen_bond_angstrom": 2.888, "share_of_its_oxygens_on_Si": 0.46, "share_of_its_oxygens_on_Hf": 0.54}}, "Si_O_Si_bridges": 46, "oxygens_on_one_Si": 4, "O_O_bonds": 0}, "structure_from_the_learned_potentials": {"cell_angstrom": [10.5, 10.5, 29.0], "elements": "O O O O O Si Si Si Si O Si Si O O O O O O O O Si Si O O Si Si O O O O Si O O Si Si O O Si O O Si Si Si Si O Si O O O O O O Si Si O O O Si O O O O O Si O O O O O Si O O Hf O Hf Hf Hf Hf O O O O O O O O O O O Hf O O O O O O O O O O O O O O Hf Hf Hf O O O O O Hf Hf Hf O O O O O Hf Hf Hf Hf Hf Hf O Hf O Hf Hf O O O O O Hf Hf O O Hf O O O O Nb O Rb Nb Rb O O Rb O Rb O O Rb Rb O", "tags": "0110100111100100111001010110001111000011111110111000011100000000001110012211112111212112212221211212122112122121212112121221222211221111212221121111111111111111", "positions_angstrom": [[1.5, 6.109, 8.41], [0.349, 1.666, 11.646], [1.896, 10.221, 11.653], [9.453, 1.032, 5.083], [0.405, 8.144, 11.893], [4.208, 8.184, 6.088], [9.647, 2.476, 5.878], [9.422, 8.588, 11.344], [1.795, 8.663, 11.161], [4.281, 10.004, 10.907], [8.175, 4.448, 9.245], [3.072, 6.487, 8.276], [7.533, 4.379, 7.779], [10.241, 6.551, 9.958], [8.498, 3.562, 5.464], [2.8, 2.696, 7.402], [2.047, 1.43, 9.591], [1.47, 4.498, 10.596], [5.599, 6.871, 11.56], [9.347, 2.106, 7.441], [7.524, 4.675, 6.193], [0.555, 5.237, 9.522], [7.769, 8.031, 7.522], [3.635, 5.101, 11.922], [6.704, 9.218, 7.552], [0.031, 7.79, 8.912], [8.13, 7.69, 11.74], [3.265, 4.152, 5.318], [8.193, 6.123, 5.808], [9.105, 8.671, 5.282], [1.868, 1.286, 11.183], [8.317, 1.774, 12.055], [8.981, 0.877, 9.599], [7.847, 1.633, 10.479], [9.963, 10.041, 5.594], [0.976, 9.902, 5.075], [5.645, 8.907, 6.366], [2.952, 1.328, 8.267], [6.435, 0.875, 10.404], [2.781, 2.513, 11.808], [7.201, 6.315, 11.54], [4.026, 6.567, 11.273], [9.684, 1.0, 12.543], [2.276, 4.112, 11.997], [9.471, 8.813, 9.7], [2.338, 2.895, 5.845], [9.215, 9.97, 12.21], [3.773, 6.536, 9.704], [7.574, 5.726, 10.038], [3.351, 7.867, 7.441], [0.69, 3.065, 5.713], [9.98, 10.101, 7.216], [4.397, 5.188, 5.956], [5.207, 10.435, 9.744], [5.944, 9.188, 8.976], [7.404, 5.287, 12.693], [5.934, 4.643, 5.753], [2.359, 10.478, 5.69], [3.961, 5.355, 7.524], [3.424, 9.337, 5.268], [2.252, 0.192, 7.322], [2.692, 1.472, 5.095], [4.458, 0.77, 8.53], [8.807, 7.499, 6.415], [10.143, 7.243, 7.278], [4.354, 6.725, 5.341], [1.476, 8.456, 9.528], [9.813, 4.305, 9.062], [7.616, 3.15, 10.02], [9.003, 0.622, 7.998], [7.481, 0.161, 7.568], [2.97, 7.71, 11.821], [3.857, 5.012, 23.496], [5.007, 3.261, 23.921], [8.077, 8.524, 19.799], [5.452, 3.307, 18.47], [0.19, 3.356, 18.452], [0.807, 1.459, 15.72], [10.257, 3.27, 23.925], [3.933, 10.252, 19.984], [4.235, 8.398, 18.228], [6.714, 5.07, 18.305], [2.565, 3.268, 23.872], [9.215, 6.784, 20.107], [5.327, 5.012, 22.107], [1.493, 5.119, 18.273], [1.451, 6.762, 20.281], [5.326, 8.514, 22.105], [10.253, 10.269, 23.92], [5.409, 10.216, 18.55], [7.811, 10.268, 23.87], [7.853, 8.517, 21.913], [5.328, 1.515, 22.102], [5.26, 10.262, 16.475], [2.562, 10.265, 23.868], [6.727, 1.482, 18.285], [1.395, 10.279, 20.146], [2.606, 1.52, 21.913], [1.49, 1.477, 18.182], [2.604, 8.519, 21.908], [6.717, 3.266, 20.209], [5.004, 10.264, 23.918], [5.002, 6.762, 23.92], [0.322, 10.25, 16.582], [8.098, 4.999, 19.769], [1.192, 10.27, 22.395], [2.834, 1.531, 19.717], [7.855, 5.016, 21.915], [10.253, 6.766, 23.921], [9.529, 1.389, 18.228], [7.81, 6.77, 23.871], [1.484, 8.449, 18.294], [6.445, 3.264, 22.395], [8.076, 1.521, 19.766], [1.195, 3.27, 22.397], [3.981, 3.262, 19.92], [6.71, 6.777, 20.283], [7.857, 1.52, 21.914], [9.215, 3.262, 19.894], [7.814, 3.268, 23.872], [5.435, 6.755, 18.719], [3.854, 8.513, 23.493], [9.105, 8.517, 23.498], [2.86, 5.005, 19.775], [6.441, 6.764, 22.396], [9.108, 5.016, 23.499], [2.56, 6.769, 23.864], [3.86, 1.514, 23.496], [4.238, 5.123, 18.207], [0.168, 6.781, 18.724], [6.443, 10.265, 22.395], [0.076, 8.519, 22.108], [9.254, 10.248, 20.0], [1.458, 3.268, 20.162], [4.214, 1.479, 18.162], [6.716, 10.236, 20.228], [9.108, 1.519, 23.5], [2.858, 8.487, 19.783], [0.078, 1.523, 22.109], [2.606, 5.014, 21.911], [1.19, 6.768, 22.392], [10.059, 1.2, 14.118], [5.5, 1.306, 14.275], [0.076, 5.018, 22.107], [9.514, 5.126, 18.213], [0.15, 10.253, 18.568], [9.529, 8.537, 18.248], [2.845, 4.636, 15.697], [4.646, 1.436, 15.817], [9.467, 4.562, 14.142], [6.739, 8.462, 18.28], [1.521, 4.298, 13.353], [2.707, 8.83, 15.738], [2.754, 1.359, 15.37], [6.033, 9.497, 12.792], [3.98, 6.753, 20.14], [5.205, 3.135, 16.412], [8.045, 10.156, 15.962], [5.68, 3.189, 12.343], [0.312, 3.19, 16.41]]}, "structure_after_r2SCAN": {"cell_angstrom": [10.5, 10.5, 29.0], "elements": "O O O O O Si Si Si Si O Si Si O O O O O O O O Si Si O O Si Si O O O O Si O O Si Si O O Si O O Si Si Si Si O Si O O O O O O Si Si O O O Si O O O O O Si O O O O O Si O O Hf O Hf Hf Hf Hf O O O O O O O O O O O Hf O O O O O O O O O O O O O O Hf Hf Hf O O O O O Hf Hf Hf O O O O O Hf Hf Hf Hf Hf Hf O Hf O Hf Hf O O O O O Hf Hf O O Hf O O O O Nb O Rb Nb Rb O O Rb O Rb O O Rb Rb O", "tags": "0110100111100100111001010110001111000011111110111000011100000000001110012211112111212112212221211212122112122121212112121221222211221111212221121111111111111111", "positions_angstrom": [[1.5, 6.109, 8.41], [0.27, 1.608, 11.624], [1.877, 10.217, 11.664], [9.453, 1.032, 5.083], [0.37, 8.153, 11.869], [4.208, 8.184, 6.088], [9.647, 2.476, 5.878], [9.375, 8.522, 11.297], [1.772, 8.669, 11.145], [4.224, 9.915, 10.845], [8.155, 4.418, 9.246], [3.072, 6.487, 8.276], [7.533, 4.379, 7.779], [10.244, 6.521, 9.958], [8.498, 3.562, 5.464], [2.8, 2.696, 7.402], [2.054, 1.428, 9.603], [1.497, 4.432, 10.488], [5.554, 6.829, 11.553], [9.347, 2.106, 7.441], [7.524, 4.675, 6.193], [0.545, 5.212, 9.486], [7.769, 8.031, 7.522], [3.573, 5.086, 11.927], [6.704, 9.218, 7.552], [0.029, 7.762, 8.902], [8.105, 7.612, 11.732], [3.265, 4.152, 5.318], [8.193, 6.123, 5.808], [9.105, 8.671, 5.282], [1.811, 1.28, 11.189], [8.245, 1.748, 12.026], [8.95, 0.857, 9.599], [7.785, 1.599, 10.45], [9.963, 10.041, 5.594], [0.976, 9.902, 5.075], [5.645, 8.907, 6.366], [2.952, 1.328, 8.267], [6.378, 0.836, 10.4], [2.684, 2.515, 11.855], [7.149, 6.261, 11.542], [3.976, 6.544, 11.279], [9.584, 0.915, 12.477], [2.193, 4.125, 11.948], [9.434, 8.759, 9.662], [2.338, 2.895, 5.845], [9.087, 9.912, 12.107], [3.746, 6.522, 9.711], [7.549, 5.681, 10.053], [3.351, 7.867, 7.441], [0.69, 3.065, 5.713], [9.98, 10.101, 7.216], [4.397, 5.188, 5.956], [5.172, 10.392, 9.719], [5.942, 9.163, 8.968], [7.306, 5.239, 12.706], [5.934, 4.643, 5.753], [2.359, 10.478, 5.69], [3.961, 5.355, 7.524], [3.424, 9.337, 5.268], [2.252, 0.192, 7.322], [2.692, 1.472, 5.095], [4.458, 0.77, 8.53], [8.807, 7.499, 6.415], [10.143, 7.243, 7.278], [4.354, 6.725, 5.341], [1.457, 8.455, 9.518], [9.789, 4.284, 9.062], [7.565, 3.113, 9.984], [9.003, 0.622, 7.998], [7.481, 0.161, 7.568], [2.925, 7.693, 11.83], [3.452, 4.654, 23.249], [4.602, 2.903, 23.674], [7.674, 8.168, 19.553], [5.061, 2.963, 18.243], [-0.209, 3.04, 18.247], [0.568, 1.112, 15.71], [9.851, 2.913, 23.678], [3.546, 9.894, 19.734], [3.834, 8.048, 17.97], [6.326, 4.722, 18.064], [2.159, 2.911, 23.625], [8.821, 6.432, 19.878], [4.922, 4.654, 21.86], [1.103, 4.788, 18.063], [1.061, 6.42, 20.046], [4.921, 8.156, 21.858], [9.848, 9.912, 23.673], [5.026, 9.859, 18.288], [7.406, 9.91, 23.624], [7.448, 8.16, 21.666], [4.922, 1.158, 21.855], [4.937, 9.926, 16.209], [2.157, 9.908, 23.621], [6.364, 1.132, 18.023], [1.003, 9.918, 19.912], [2.201, 1.163, 21.666], [1.145, 1.064, 17.916], [2.199, 8.162, 21.661], [6.315, 2.911, 19.968], [4.599, 9.907, 23.67], [4.596, 6.405, 23.673], [-0.062, 9.845, 16.381], [7.695, 4.653, 19.529], [0.787, 9.913, 22.148], [2.462, 1.168, 19.475], [7.45, 4.659, 21.668], [9.847, 6.409, 23.674], [9.182, 1.058, 18.002], [7.405, 6.413, 23.624], [1.086, 8.095, 18.063], [6.04, 2.907, 22.148], [7.691, 1.172, 19.512], [0.79, 2.913, 22.15], [3.582, 2.908, 19.689], [6.311, 6.425, 20.037], [7.451, 1.162, 21.667], [8.805, 2.917, 19.673], [7.409, 2.91, 23.625], [5.04, 6.406, 18.474], [3.449, 8.156, 23.246], [8.7, 8.159, 23.252], [2.473, 4.659, 19.545], [6.036, 6.406, 22.149], [8.703, 4.659, 23.252], [2.155, 6.412, 23.617], [3.455, 1.156, 23.249], [3.847, 4.768, 17.99], [-0.23, 6.433, 18.499], [6.038, 9.908, 22.148], [-0.329, 8.162, 21.862], [8.851, 9.893, 19.752], [1.065, 2.896, 19.915], [3.846, 1.13, 17.927], [6.317, 9.884, 19.976], [8.703, 1.162, 23.253], [2.47, 8.136, 19.538], [-0.327, 1.165, 21.862], [2.2, 4.656, 21.664], [0.785, 6.41, 22.145], [9.883, 1.028, 14.059], [5.203, 1.09, 14.044], [-0.329, 4.661, 21.86], [9.118, 4.774, 17.991], [-0.238, 9.868, 18.338], [9.126, 8.174, 18.019], [2.504, 4.4, 15.565], [4.34, 1.121, 15.577], [9.264, 4.126, 14.012], [6.346, 8.104, 18.035], [1.328, 4.417, 13.21], [2.361, 8.423, 15.436], [2.455, 1.002, 15.164], [5.955, 9.379, 12.686], [3.597, 6.41, 19.901], [4.84, 2.831, 16.196], [7.747, 9.788, 15.682], [5.583, 3.144, 12.306], [0.052, 2.895, 16.248]]}, "run_times": ["melt and quench of 2 cells with the learned potential PET-MAD, 64 runs (160 atoms): 2,134 to 6,205 s each on 4 vCPUs (AMD EPYC, Intel Xeon).", "r²SCAN relaxation, 126 runs (160 atoms): 122 to 906 s each on 16 vCPUs (AMD EPYC, Intel Xeon).", "HSE06 single point, 4 runs (160 atoms): 405 to 897 s each on 16 vCPUs (AMD EPYC, Intel Xeon)."]}